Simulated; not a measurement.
{"formula": "NiF2", "space_group": "Pbcn", "property": "orbital make-up of the electronic states", "method": {"name": "r²SCAN+U (U = 2.4 eV on Ni), with Löwdin's projections of the states", "program": "our DFT code", "known_error": "In our tests on eleven compounds of Cr to Ni, VASP's U, which acts on other orbitals than our DFT code's, gave the d states 1 to 9 points more of the valence edge, in one made the lowest empty state another band's, and moved the d states' centre up by up to 0.4 eV and the anion's p down by up to 0.6 in the five where those were compared, while another choice of orbitals often changes a share by 10 to 60% of itself."}, "notes": ["Our DFT code projects the states on free atoms' orbitals, made orthogonal by Löwdin's method, and our own script averages over energy, so counts and shares are approximate.", "A shell's centre is the mean energy of the middle 80% of its filled states, over all its element's atoms, and its marks are the means around their 10% and 90% points. Its count includes its share of the bonds, so a formally empty shell has one too.", "What a shell has below the lowest energy that is counted, as in the 2s bands of N, O and F, is left out, so its count can be short.", "Energies are from the valence-band top, and states are counted down to −12 eV. A shell may have gaps between its marks, so its centre is a mean and needn't be a level. Weight in a distant band can pull a mark far out, and the centre too.", "The U lowers the filled states of the shell that it acts on and raises the empty ones, so these figures depend on its size.", "The shares of the highest filled and the lowest empty state are means over any states that are degenerate with them. Those within 0.3 eV can differ, since a flatter band nearby can outweigh that state.", "The rest of the states lies in shells that aren't named, such as most elements' outer s, or in no orbital, as between the atoms. Most metals' empty p shells aren't projected on, so their neighbours' counts and shares take in part of that weight.", "The remaining notes are on the crystal's structure and ground state.", "In our tests on five chlorides and bromides, the gap in r²SCAN with a U was up to 1.5 eV too narrow. We have tested no fluoride, whose gap may be several eV too narrow.", "r²SCAN+U can choose the wrong magnetic order, or give one to a crystal that really has none."], "caution": "The crystal's structure or ground state is in some doubt; see the notes after the results.", "structure": {"cell": {"a": 4.548, "b": 5.638, "c": 5.122}, "sites": [["Ni", "4c", 0, 0.1458, 0.25], ["F", "8d", 0.2354, 0.1165, 0.5816]], "relaxed_in": "r²SCAN+U (U = 2.4 eV on Ni)", "starting_structure": "a calculated one from the Alexandria database"}, "values": {"filled_shells": {"Ni 3d": {"electrons_per_atom": 8.1, "centre_eV": -1.68, "lower_mark_eV": -4.9, "upper_mark_eV": -0.3}, "F 2p": {"electrons_per_atom": 5.7, "centre_eV": -3.29, "lower_mark_eV": -5.3, "upper_mark_eV": -0.9}}, "shares_within_0.3_eV_of_the_valence_band_top_percent": {"Ni 3d": 69, "F 2p": 31, "the rest": 1}, "shares_within_0.3_eV_of_the_conduction_band_bottom_percent": {"Ni 3d": 89, "F 2p": 7, "the rest": 4}, "shares_of_the_highest_filled_state_percent": {"Ni 3d": 66, "F 2p": 34, "the rest": 1}, "shares_of_the_lowest_empty_state_percent": {"Ni 3d": 88, "F 2p": 4, "the rest": 8}}, "ground_state": {"method": "r²SCAN+U", "program": "our DFT code", "energy_above_hull_meV_per_atom": 10, "magnetic_order": "antiferromagnetic"}, "notes_on_the_results": {"notes": ["The remaining notes are on the crystal's structure and ground state.", "The crystal lies 10 meV per atom above another structure of this formula, a measured one (COD 2100985) in space group P4_2/mnm."]}, "run_times": {"this_property": ["Our DFT code, r²SCAN+U single point with density of states (12 atoms, 150 k-points, 1,320-point k-mesh for the density of states, spin-polarised): 41 s on 16 vCPUs (AMD EPYC)."]}}